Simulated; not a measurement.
{"formula": "RbVO(P2O7)", "space_group": "P2_1/c", "property": "point defect", "of": {"defect": "Ba on Rb's site"}, "method": {"name": "r²SCAN supercell at one k-point, searched from several starting structures in PBEsol, corrected for its size, and set against HSE06's band edges", "program": "VASP 6.6.1, with our DFT code for the band edges and the permittivity, and pydefect 0.10.1 for the correction"}, "notes": ["Charges from +1 to −1 were calculated, in a supercell of 96 atoms whose images lie 9.4 Å apart. There, at one mean-value k-point, away from Γ, VASP relaxed ten defect structures with PBEsol, and then, with r²SCAN, the best at each charge that the defect held. A relaxation stops, often at its first step in the second functional, once it is predicted to gain under 4 meV more in the first or 8 meV in the second, and that gain is counted. One that runs out of steps may have up to 50 meV left. The size correction (after Kumagai and Oba) uses a static permittivity of 5.5 to 11.6 by axis.", "Only the nearest neighbours are listed, so longer bonds may be left out.", "The remaining notes are on the crystal's structure and ground state.", "In our tests on thirteen oxides of pentavalent V, the gap in r²SCAN was from 13% narrower than the measured one to 30% wider, and more often wider."], "caution": "Some of these results are doubtful; see the notes after them.", "structure": {"cell": {"a": 4.694, "b": 9.078, "c": 16.617, "beta": 91.62}, "sites": [["Rb", "4e", 0.1487, 0.1654, 0.4187], ["V", "4e", 0.1033, 0.0851, 0.1656], ["P", "4e", 0.3515, 0.0879, 0.7416], ["P", "4e", 0.4077, 0.7043, 0.9002], ["O", "4e", 0.0356, 0.0229, 0.8981], ["O", "4e", 0.0958, -0.0185, 0.7415], ["O", "4e", 0.1615, 0.739, 0.3459], ["O", "4e", 0.2846, 0.253, 0.2554], ["O", "4e", 0.3501, 0.1825, 0.0922], ["O", "4e", 0.3201, 0.6427, 0.9781], ["O", "4e", 0.4141, 0.5335, 0.7003], ["O", "4e", 0.4647, 0.0686, 0.6516]], "relaxed_in": "r²SCAN", "starting_structure": "a measured one from the Crystallography Open Database"}, "values": {"stable_charges": null, "transition_levels": null, "formation_energy_with_fermi_level_at_valence_band_top_eV": null, "formation_energy_with_fermi_level_in_mid_gap_eV": null}, "ground_state": {"method": "r²SCAN", "program": "our DFT code", "energy_above_hull_meV_per_atom": 0, "magnetic_order": "none"}, "notes_on_the_results": {"notes": ["The band edges are HSE06's, by our DFT code, 3.5 eV apart. Aligned by the mean electrostatic potential, HSE06's valence-band top lies 0.79 eV below r²SCAN's, and its conduction-band bottom 0.54 eV above r²SCAN's, whose gap is 2.16 eV with the supercell's settings. Unless it is said below, a deep level stays put while those edges move, so its depth changes by that edge's shift.", "The defect's levels aren't settled, since at a charge of −1 a run didn't finish or didn't settle.", "The study goes on without counting those runs of the defect, so none of the numbers below is settled. That leaves no calculated state at a charge of −1, though one there may be stable. It may lie far lower, so any formation energy below may be far too high, and any charge beyond those that were calculated is a guess. As the Fermi level rises through the gap, the defect's charge goes from +1 to 0. (+1/0) lies 2.67 eV above the valence-band top and 0.82 eV below the conduction-band bottom. A missing state could only deepen the donor level.", "At a charge of +1, it has 8 O at 2.69 to 3.21 Å, where Rb had 8 O at 2.83 to 3.31 Å. At a charge of 0, with one unpaired electron and 78% of the atoms' spin on two V, it has 8 O at 2.70 to 3.25 Å, where Rb had 8 O at 2.83 to 3.31 Å.", "Formation energy, not settled: −0.38 eV with the Fermi level in mid-gap (−2.12 eV at the valence-band top and 0.55 eV at the conduction-band bottom), under the conditions of growth that favour the defect most, with chemical potentials, counted from the elements at 0 K, of −7.85 eV for Ba and −4.01 eV for Rb, in equilibrium with solid BaV(PO₄)₂ from OQMD. Where the energy is below zero, the defect would form until it had moved the Fermi level.", "At a charge of 0 the defect can capture a hole from the valence-band top, which frees 2.67 eV. Its luminescence isn't settled, since its levels aren't, so these numbers are only for information. The atoms then move, by 1.6 amu^½ Å in mass-weighted distance, and give 0.53 eV to phonons, so the emission peaks at 2.14 eV. Of that relaxation, 0.25 eV is the correction for the cell's size, mostly for the ions' polarisation beyond it. The motion and its forces are only those within the cell. By the forces that set off that motion, the phonons' mean energy is 107 meV, and so the Huang–Rhys factor is 4.9. That makes the band 0.56 eV wide at half its height in the cold, and 0.57 eV at 300 K. The two states' parabolas cross 2.2 eV up, which is the classical barrier to capture without light. Any error in HSE06's gap passes into these energies.", "At a charge of −1 the extra electrons spread widely from each of the search's usual starting structures that settled in PBEsol, whose conduction band lies too low. So four distorted starting structures were relaxed again at a k-point where that band lies 0.06 eV higher. None gave a settled structure with those electrons localised in the gap. A DX centre isn't ruled out.", "The remaining notes are on the crystal's structure and ground state.", "Learned potentials relaxed some other structures of this formula and put them higher, and DFT didn't calculate them, so one may still be lower."], "on_the_method": {"known_error": "Twenty donors' levels were 0.15 eV from measured ones on average, but the seven deeper than 0.1 eV were 0.4 off and the worst 1.4; formation energies were 0.5 eV off for Schottky and Frenkel pairs, nearly all in halides, and a like calculation of neutral oxygen vacancies was 0.8 eV off."}}, "run_times": {"this_property": ["Our DFT code, r²SCAN single point (48 atoms, 16 k-points): 8 s on 16 vCPUs (AMD EPYC).", "Our DFT code, HSE06 single point (48 atoms, 20 k-points): 4.3 min on 32 vCPUs (Intel Xeon).", "Our DFT code, r²SCAN single point with band energies (48 atoms, 30 k-points, bands at 4 k-points): 14 s on 16 vCPUs (AMD EPYC).", "Our DFT code, r²SCAN DFPT Γ-point phonons, permittivity and Born charges with their ground state (48 atoms, 30 k-points, further k-points of its own for the field's response): 4.4 min on 16 vCPUs (AMD EPYC).", "pydefect, finite-size charge corrections, 11 runs: 2 to 3 s each on 4 vCPUs (AMD EPYC), summing to 29 s.", "Its runs, timed or not, include those on the perfect crystal, and any on an element, but not those behind its hull of competing phases."]}}